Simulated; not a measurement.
{"formula": "Ca2PaPuO8", "space_group": "Cmmm", "property": "effective masses", "method": {"name": "r²SCAN without spin–orbit coupling or phonons, as the bare bands' conductivity masses, averaged over each edge's carriers at 300 K", "program": "The DFT code and BoltzTraP2 26.3.1", "known_error": "We have no test on magnets or on bands as narrow as its electrons', whose masses depend strongly on the functional, and whose real carriers often hop as small polarons."}, "notes": ["A carrier's mass is the harmonic mean over directions.", "The distance to the next band is the least at one k-point, among the states within 0.1 eV of the edge.", "A density-of-states mass is that of one band with both spins which would hold as many carriers.", "The moments are held in their order, which a real crystal may have lost at 300 K. Another order, even of nearly the same energy, can halve or double a heavy mass.", "In reality an actinide's 5f bands are much changed by spin–orbit coupling and by correlation, which are left out, so the figures for any edge that is made of them are only a rough guide.", "The remaining notes are on the crystal's structure and ground state.", "Few compounds of Pa have been made, so a missing competing phase is likelier than usual.", "A partly filled 5f shell has several states in r²SCAN, and a calculation can end in one that is up to 0.1 eV per atom above the lowest, with another gap and another ranking of the magnetic orders.", "r²SCAN puts the filled 5f levels of plutonium too high and the empty ones too low, so the real gap may be much wider than r²SCAN's, as it was by 1.5 to 2 eV in our tests of three dioxides.", "With spin–orbit coupling a gap in r²SCAN is usually too narrow, so it needn't be nearer the real one than the gap without.", "r²SCAN can choose the wrong magnetic order, or give one to a crystal that really has none."], "caution": "Some of these results are doubtful; see the notes after them.", "structure": {"cell": {"a": 6.939, "b": 7.251, "c": 7.083}, "sites": [["Ca", "4k", 0, 0, 0.2498], ["Pa", "2b", 0.5, 0, 0], ["Pu", "2c", 0.5, 0, 0.5], ["O", "4g", 0.2113, 0, 0], ["O", "4h", 0.2279, 0, 0.5], ["O", "8n", 0, 0.3225, 0.2713]], "relaxed_in": "r²SCAN", "starting_structure": "a calculated one from the Alexandria database"}, "values": {"electron_mass_mₑ": 8.3, "electron_masses_by_direction_mₑ": {"along c": 4.0, "along b": 14, "along a": 27}, "electron_density_of_states_mass_mₑ": 4.9, "effective_density_of_conduction_states_at_300_K_per_cm3": 2.7e+20, "conduction_bottom_at": "Γ", "distance_to_the_next_conduction_band_of_its_spin_eV": 0.05, "distance_to_the_conduction_bottom_of_the_other_spin_eV": 0.1, "hole_mass_mₑ": 1.8, "hole_masses_by_direction_mₑ": {"along a": 0.66, "along c": 7.8, "along b": 22}, "hole_density_of_states_mass_mₑ": 3.6, "effective_density_of_valence_states_at_300_K_per_cm3": 1.7e+20, "valence_top_at": "Γ", "distance_to_the_next_valence_band_of_its_spin_eV": 0.34, "distance_to_the_valence_top_of_the_other_spin_eV": 0.01}, "ground_state": {"method": "r²SCAN", "program": "dft", "energy_above_hull_meV_per_atom": 68, "magnetic_order": "ferromagnetic", "kind_of_order_is_decided_in_this_method": false}, "notes_on_the_results": {"notes": ["The gap of these bands, 1.36 eV, is well under HSE06's, 2.48, so their edges may be other states than the real ones, or have other shapes.", "The remaining notes are on the crystal's structure and ground state.", "The ground state's moments on plutonium are the spins alone, without the orbital moments that spin–orbit coupling brings. The real moments on plutonium, and their order, may be quite different, or they may vanish.", "The magnetic order is undecided, since the lowest states are too close to rank with confidence."]}, "run_times": {"this_property": ["r²SCAN single point with band energies, 5 runs (12 atoms, 256 k-points, spin-polarised): from 40 s (bands at 62 k-points) to 67 s (bands at 320 k-points) on 16 vCPUs (Intel Xeon), summing to 4.6 min.", "BoltzTraP2, band interpolation and Boltzmann transport (12 atoms, 9 bands, 539 irreducible k-points): 8 s on 4 vCPUs (Intel Xeon).", "Together these used 74 vCPU-minutes."]}}